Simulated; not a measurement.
{"formula": "Nb9O21(PO4)", "space_group": "I-4", "property": "Seebeck coefficient against doping and temperature", "of": {"carriers": "holes"}, "method": {"name": "Boltzmann equation at a constant relaxation time, on HSE06's bands with spin–orbit coupling, as our own script fitted them to its levels and r²SCAN's", "program": "The DFT code and BoltzTraP2 26.3.1", "known_error": "In our only tests with gaps over 1 eV in r²SCAN, on three oxides and TiCoSb, whose gaps reach 2.2 eV, it fell short of all 14 measured coefficients, typically by a third. Our checks add no k-points between the lines that a note describes, so a value can occasionally be off by several times what they show, above all where many bands cross near an edge, as in a supercell."}, "notes": ["Each mass is that of one parabolic band with as many holes and the same conductivity or Seebeck coefficient.", "The values without an axis are for grains of all orientations side by side.", "While one sign of carrier conducts, the coefficient depends on how the relaxation time changes with energy, and not on its length. The second set of values has scattering in proportion to the density of states, which in doped crystals missed measurements by more, nearly always falling short, and sometimes had the wrong sign.", "Doping only moves the Fermi level in the static crystal's bands, which is crude at 10²¹ per cm³. Phonon drag and polarons are left out, and whether the crystal can be so doped or so heated isn't calculated.", "The remaining notes are on the crystal's structure and ground state.", "The gap in r²SCAN is typically 20 to 30% too narrow, by our tests."], "caution": "Some of these results are doubtful; see the notes after them.", "values": {"net_doping_per_cm3": [1e+18, 1e+19, 1e+20, 1e+21], "seebeck_coefficient_microvolt_per_K": {"300 K": [644, 446, 250, 80], "600 K": [722, 524, 327, 140], "900 K": [773, 575, 377, 187]}, "seebeck_coefficient_with_scattering_by_density_of_states_microvolt_per_K": {"300 K": [602, 404, 210, 49], "600 K": [686, 488, 291, 108], "900 K": [738, 540, 343, 154]}, "seebeck_coefficient_by_axis_microvolt_per_K": {"a": {"300 K": [623, 425, 228, 64], "600 K": [703, 504, 307, 123], "900 K": [754, 556, 358, 169]}, "c": {"300 K": [666, 468, 272, 90], "600 K": [738, 539, 341, 150], "900 K": [785, 587, 389, 197]}}, "conductivity_over_relaxation_time_1e18_per_ohm_m_s": {"300 K": [0.0079, 0.079, 0.76, 5.4], "600 K": [0.0052, 0.052, 0.51, 4.1], "900 K": [0.0039, 0.039, 0.38, 3.3]}, "conductivity_over_relaxation_time_by_axis_1e18_per_ohm_m_s": {"a": {"300 K": [0.006, 0.06, 0.56, 3.2], "600 K": [0.0034, 0.034, 0.32, 2.4], "900 K": [0.0023, 0.023, 0.22, 1.8]}, "c": {"300 K": [0.012, 0.12, 1.2, 9.9], "600 K": [0.0089, 0.089, 0.88, 7.6], "900 K": [0.007, 0.07, 0.7, 6.3]}}, "fermi_level_below_the_valence_band_top_eV": {"300 K": [-0.14, -0.08, -0.01, 0.08], "600 K": [-0.33, -0.21, -0.09, 0.05], "900 K": [-0.55, -0.37, -0.19, 0.0]}, "conductivity_mass_in_electron_masses": {"300 K": [3.6, 3.6, 3.7, 5.2], "600 K": [5.4, 5.4, 5.5, 6.8], "900 K": [7.3, 7.3, 7.4, 8.5]}, "seebeck_mass_in_electron_masses": {"300 K": [3.2, 3.2, 3.2, 2.8], "600 K": [2.9, 2.9, 2.9, 2.8], "900 K": [2.9, 2.9, 2.9, 2.9]}, "highest_power_factor_over_relaxation_time_1e10_W_per_m_K2_s": {"300 K": 5.5, "600 K": 8.6, "900 K": 12}, "doping_at_that_power_factor_per_cm3": {"300 K": 3e+20, "600 K": 6e+20, "900 K": 1e+21}, "seebeck_coefficient_at_that_power_factor_microvolt_per_K": {"300 K": 173, "600 K": 184, "900 K": 187}, "gap_of_these_bands_eV": 3.68}, "structure": {"cell": {"a": 15.671, "c": 3.823}, "sites": [["Nb", "2a", 0, 0, 0], ["Nb", "8g", 0.1093, 0.2181, -0.0068], ["Nb", "8g", 0.1131, 0.6709, -0.0036], ["P", "2c", 0, 0.5, 0.25], ["O", "2b", 0, 0, 0.5], ["O", "8g", 0.0106, 0.7198, -0.0097], ["O", "8g", 0.0508, 0.4352, 0.469], ["O", "8g", 0.053, 0.116, -0.0023], ["O", "8g", 0.1128, 0.252, 0.4912], ["O", "8g", 0.1554, 0.3553, -0.0095], ["O", "8g", 0.1753, 0.7799, 0.0175]], "relaxed_in": "r²SCAN", "starting_structure": "a measured one from the Crystallography Open Database"}, "ground_state": {"method": "r²SCAN", "program": "dft", "energy_above_hull_meV_per_atom": 0, "magnetic_order": "none"}, "notes_on_the_results": {"notes": ["The bands are r²SCAN's, corrected by a fit to HSE06's own levels at 38 k-points. Near the edges the fit misses a point that is left out of it by about 4 meV, on average.", "The bands have a gap of 3.68 eV, against a gap of 2.70 eV in r²SCAN with spin–orbit coupling.", "Within 0.3 eV of their top, the valence bands have maxima at the zone-boundary point k = (0.5, 0.5, 0.5) (2 valleys), at the zone-boundary point k = (0.5, 0, 0.5) (one valley, 0.08 eV lower), at the zone-boundary point k = (1, 0, 0) (one valley, 0.17 eV lower), at a point near k = (0, 0, 0.42) (2 valleys, 0.18 eV lower) and further off at other points. Here k is in the reciprocal axes of the conventional cell. Valleys with a barrier of under 15 meV between them count as one. Where two bands cross, the interpolation can make the crossing look like a valley.", "The sums count the calculated bands' states within 1.2 eV of the band edges, with BoltzTraP2's limit on the Fermi function's argument (fd._FD_XMAX) set to 60. For the second set, our script finds the mean squared velocity at each energy in bins of 0.005 meV, on up to eight randomly shifted k-meshes.", "BoltzTraP2 interpolated the bands from 454 k-points that symmetry leaves distinct, and misses further points near the edges by about 1 meV. The crystal's lattice planes lie up to 11.1 Å apart, so each k-point near a band edge was put on a line of 16 across the zone, at right angles to those planes. As a check, the sums were repeated with lines of half as many, with other random shifts. That changes the given tables of Seebeck coefficients and conductivities by 1% or less, with a coefficient's size taken as at least 86 μV/K and at most 500.", "The highest power factor is sought among the dopings of 10¹⁷ to 10²¹ per cm³ that give the coefficient the carriers' own sign, and leave the Fermi level within 0.5 eV of the gap. At 900 K it is still rising at one of those limits."]}, "run_times": {"this_property": ["r²SCAN+SOC single point with band energies, 6 runs (35 atoms, 24 k-points): from 34 s (bands at 6 k-points) to 87 s (bands at 49 k-points) on 16 vCPUs (AMD EPYC), summing to 6.0 min.", "Gaussian-process model of a hybrid's correction to the bands, 3 runs: 1 to 2 s each on 4 vCPUs (Intel Xeon), summing to 5 s.", "HSE06+SOC single point with band energies, 5 runs (35 atoms, 24 k-points, bands at 6 k-points, light settings): 7.4 to 14 min each on 16 vCPUs, summing to 46 min.", "r²SCAN+SOC single point with band energies, 7 runs (35 atoms, 24 k-points): from 89 s (bands at 50 k-points) to 6.2 min (bands at 51 k-points) on 16 vCPUs (Intel Xeon), summing to 21 min.", "BoltzTraP2, band interpolation and Boltzmann transport, 2 runs (35 atoms, 48 bands): 42 s (191 irreducible k-points) and 51 s (454 irreducible k-points) on 4 vCPUs.", "BoltzTraP2, band interpolation and search for valleys (35 atoms, 48 bands, 106 irreducible k-points): 6 s on 4 vCPUs (Intel Xeon).", "Together these used 20 vCPU-hours."]}}